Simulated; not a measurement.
{"formula": "Ti4NbTe8", "space_group": "C2/m", "property": "Bader charges", "method": {"name": "r²SCAN+rVV10, with Bader's analysis of the density", "program": "our DFT code", "known_error": "In our tests on over 100 crystals, our DFT code's and VASP's mean charges of an element differed by 0.01 e in the median, and by about 0.3 e at most, in perchlorates, where our DFT code's match a calculation with all the electrons."}, "notes": ["A Bader charge is not an oxidation state: in a salt it's usually smaller, and in an alloy it also counts how the atoms share the space.", "Our own script averages the atoms' charges, and gives any maximum of the density on a bond between two like atoms of a non-metal or metalloid to those atoms.", "Electrons between the atoms, as in an electride, count as an atom's unless the density has a maximum there.", "The values leave out spin–orbit coupling.", "The remaining notes are on the crystal's structure and ground state.", "r²SCAN+rVV10 can give a metal moments that are too large, or that the real one lacks, and can choose the wrong order."], "caution": "The crystal's structure or ground state is in some doubt; see the notes after the results.", "structure": {"cell": {"a": 12.732, "b": 7.895, "c": 9.193, "beta": 132.77}, "sites": [["Ti", "4g", 0, 0.2864, 0], ["Ti", "4i", 0.2532, 0, 0.5184], ["Nb", "2c", 0, 0, 0.5], ["Te", "4i", 0.0334, 0, 0.8379], ["Te", "4i", 0.4495, 0, 0.1775], ["Te", "8j", 0.2081, 0.2564, 0.6731]], "relaxed_in": "r²SCAN+rVV10", "starting_structure": "a calculated one, made by putting other elements into a structure from the Materials Project or the Crystallography Open Database and relaxing it with the learned potential PET-OMat"}, "values": {"mean_charges_e": {"Ti": 1.43, "Nb": 1.08, "Te": -0.85}, "mean_basin_volumes_Å3": {"Ti": 11.4, "Nb": 16.6, "Te": 34.6}}, "ground_state": {"method": "r²SCAN+rVV10", "program": "our DFT code", "energy_above_hull_meV_per_atom": 28, "magnetic_order": "ferromagnetic", "kind_of_order_is_decided_in_this_method": false}, "notes_on_the_results": {"notes": ["The remaining notes are on the crystal's structure and ground state.", "The magnetic order is undecided, since the lowest states are too close to rank with confidence."]}, "run_times": {"this_property": ["Our DFT code, r²SCAN+rVV10 single point with Bader charges (13 atoms, 256 k-points, spin-polarised): 99 s on 16 vCPUs (AMD EPYC)."]}}